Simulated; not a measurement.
{"formula": "TiCoPtGa", "space_group": "F-43m", "property": "optical response and colour of a metal", "method": {"name": "r²SCAN", "program": "dft", "known_error": "In our tests on 21 metals, its reflectance near 633 nm missed the measured one by 4 percentage points in the median, but by 19 to 28 in copper, TiN and AuAl₂, and in an earlier test by 38 in VN."}, "notes": ["The spectrum is that of independent particles, without local fields or spin–orbit coupling. The free electrons' damping isn't calculated, but taken as 0.1 eV. The transitions between bands are smeared by 0.1 eV, and their lifetimes, which would smooth peaks and dips, are left out.", "A reflectance is a flat surface's at normal incidence, and the colour is that of its mirror reflection in daylight. They and ε are means over polarisations. The film is free-standing and has that mean ε, and the sunlight is AM1.5G. The sphere is far smaller than the wavelength, and a value for a range is a mean over photon energy. The dip is the lowest clear local minimum from 390 to 750 nm, and its place is only rough.", "These are the figures of the magnetic order that is given, and can change much with that order. The plasma energy and colour can be far off if the moments are false.", "The lowest plasmon is taken as the first energy at which ε₁ rises through zero with an ε₂ under 2, or under 5 if that zero is sharp. The strongest peak of energy loss can lie far higher. Over 8 eV ε₁ often grazes zero, so the plasmon can be many eV wide, and another zero could have counted. Its energy hasn't been tested against measurement.", "The remaining notes are on the crystal's structure and ground state.", "r²SCAN can give a metal moments that are too large, or that the real one lacks, and can choose the wrong order."], "caution": "The crystal's structure or ground state is in some doubt; see the notes after the results.", "values": {"unscreened_plasma_energy_of_free_electrons_eV": 1.76, "lowest_plasmon_eV": 15.06, "interband_onset_eV": 0.84, "reflectance_percent": {"450 nm": 50, "550 nm": 54, "633 nm": 50, "650 nm": 49}, "permittivity_at_633_nm": {"ε1": 23, "ε2": 19}, "dip_in_reflectance": {"wavelength_nm": 460, "reflectance_percent": 48}, "interband_ε2": {"0.5 eV": 0.02, "0.75 eV": 0.23, "1 eV": 11, "1.25 eV": 27, "1.5 eV": 17, "2 eV": 20, "3 eV": 22, "5 eV": 10}, "colour_CIELAB": {"L*": 78, "a*": -3, "b*": 3, "C*": 4}, "sunlight_absorbed_by_an_opaque_piece_percent": 50, "daylight_through_a_10_nm_film_percent": 16, "absorption_of_a_small_sphere_in_water_um2_per_um3": {"400 to 700 nm": 7.4, "700 to 1350 nm": 2.6}, "mean_interband_ε2_from_800_to_2500_nm": 12}, "structure": {"cell": {"a": 6.072}, "sites": [["Ti", "4a", 0, 0, 0], ["Co", "4c", 0.25, 0.25, 0.25], ["Pt", "4d", 0.75, 0.75, 0.75], ["Ga", "4b", 0.5, 0.5, 0.5]], "relaxed_in": "r²SCAN", "starting_structure": "a calculated one from the Alexandria database"}, "ground_state": {"method": "r²SCAN", "program": "dft", "energy_above_hull_meV_per_atom": 0, "magnetic_order": "ferromagnetic"}, "notes_on_the_results": {"notes": ["The mean ε₁ first rises through zero at 0.32 eV, but with an ε₂ of 8.3 that is too damped to count as a plasmon. The lowest zero that is sharp, or has little loss, is the plasmon at 15.06 eV.", "Up to 8 eV, the mean ε₂ of the transitions between bands has local peaks of 28 at 1.3 eV, 28 at 2.3 eV, 25 at 3.2 eV and 11 at 6.0 eV. It first reaches 1 at 0.84 eV. A clear window, in which it stays under 1 just above the plasmon, is looked for only where the plasmon lies under 5 eV.", "Between 0.5 and 5 eV, a small sphere of it in water absorbs with its most prominent peak at 4.72 eV, where its cross-section for each volume is 52 μm² per μm³ and ε is −1.1 + 9.1i. The sphere's plasmon needs ε₁ near −3.5 and a small ε₂.", "The remaining notes are on the crystal's structure and ground state.", "The crystal's relaxation moved far from the starting structure.", "The crystal's relaxation began in space group I-4m2 with 4 atoms in the primitive cell, and ended within 0.03 Å of the higher symmetry of space group F-43m."]}, "run_times": {"this_property": ["r²SCAN single point with independent-particle optics (4 atoms, 4,608 k-points, 34 empty bands, k·p interpolation between the k-points, spin-polarised): 34 min on 4 vCPUs (AMD EPYC)."]}}